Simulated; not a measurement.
{"formula": "Ba2ZnInN", "space_group": "P2_1/m", "property": "plasma frequency and Fermi velocity", "method": {"name": "r²SCAN+rVV10", "program": "The DFT code and BoltzTraP2 26.3.1", "known_error": "In our tests on 28 metals, its plasma frequencies missed the measured ones by 13% in the median and were mostly too high, most of all in the magnets Fe and FeSn, at 1.7 and 2.6 times the measured."}, "notes": ["BoltzTraP2 interpolated the bands from 534 irreducible k-points. The sums over the Fermi surface are at 300 K, without spin–orbit coupling. The plasma frequency is Drude's, unscreened. All electrons are taken to have one mean free path λ, which isn't calculated. Correlations that make electrons heavier are left out."], "structure": {"cell": {"a": 8.098, "b": 4.124, "c": 9.372, "beta": 112.2}, "sites": [["Ba", "2e", 0.1837, 0.25, 0.4697], ["Ba", "2e", 0.1891, 0.25, 0.8814], ["Zn", "2e", 0.5736, 0.25, 0.2482], ["In", "2e", 0.6562, 0.25, 0.7713], ["N", "2e", 0.83, 0.25, 0.3209]], "relaxed_in": "r²SCAN+rVV10", "starting_structure": "a calculated one from the Alexandria database"}, "values": {"plasma_frequency_eV": 2.55, "rms_fermi_velocity_1e5_m_per_s": 3.98, "resistivity_times_mean_free_path_1e-16_ohm_m2": 34.7, "lowest_plasma_frequency_eV": 1.23, "highest_plasma_frequency_eV": 3.9, "resistivity_times_mean_free_path_along_best_axis_1e-16_ohm_m2": 17.2, "resistivity_times_mean_free_path_along_worst_axis_1e-16_ohm_m2": 93.7}, "ground_state": {"method": "r²SCAN+rVV10", "program": "dft", "energy_above_hull_meV_per_atom": 87, "magnetic_order": "none"}, "notes_on_the_results": {"notes": ["The plasma frequency is 3.90 eV along b, 1.65 at 10° from the normal to the ab plane and 1.23 at 10° from a, with a root mean square of 2.55. On their own k-mesh, these sums have 0.45 states per eV and atom at the Fermi level.", "The resistivity times λ is 17.2 × 10⁻¹⁶ Ω m² along b, 56.5 at 6° from the normal to the ab plane and 93.7 at 6° from a, with a harmonic mean of 34.7."]}, "run_times": {"this_property": ["r²SCAN+rVV10 single point with band energies, 5 runs (10 atoms, 160 k-points): from 12 s (bands at 80 k-points) to 21 s (bands at 534 k-points) on 16 vCPUs (AMD EPYC), summing to 82 s.", "BoltzTraP2, band interpolation and Boltzmann transport, 3 runs (10 atoms, 4 bands): from 3 s (80 irreducible k-points) to 5 s (534 irreducible k-points) on 4 vCPUs (AMD EPYC), summing to 11 s.", "Together these used 23 vCPU-minutes."]}}